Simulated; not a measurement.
{"title": "A matched pair for the selective deposition of Ru: Ru(EtCp)₂, with no inhibitor, on Rh(111) and on SiOCH", "precursor": "Ru(EtCp)₂ [bis(ethylcyclopentadienyl)ruthenium]", "co-reactant": "H₂ [hydrogen]", "series": ["Selective deposition: Ru(EtCp)₂ [bis(ethylcyclopentadienyl)ruthenium], with no inhibitor, on two surfaces. The first is each member in turn, and the second is methylated amorphous SiO₂ (a model of SiOCH), with 2.8 Si–CH₃ and 1.4 OH per nm²"], "method": "Plane-wave PAW DFT, on periodic slabs. Learned potentials quenched any glass and proposed the poses and paths, and r²SCAN+rVV10 refined the lowest, so it gives the structures, bond lengths and charges. The other functionals' energies are single points on those structures, with hybrids only where the slab has a gap. A lower pose or path may exist, and only a few sorts of first reaction were searched.", "known_errors": "Such calculations failed our test of whether they predict a measured selectivity. A kinetic rule, which we fixed beforehand, turned their energies into a call of growth on one surface, on the other, or with no selectivity. It was right for 22 of 50 published cases (44%), where always saying “no selectivity” is right for 25. Of the 25 selective cases it got 6 and had 3 backwards, and it called 9 of the other 25 selective. Where all the functionals agreed it was right for 19 of 38. On 24 further cases it got 11, as does that same guess. This tests the slabs, the energies and that rule together, and says nothing of any one energy's accuracy. The simpler comparisons of rates that are given here weren't tested themselves, and neither they nor the methods' agreement should be read as a forecast of whether or where a film grows. Each surface is one small, ideal patch, which is taken to stay as it is. A rate is that of the most reactive site that was found, however scarce, so a face with few such sites can seem as reactive as one with many. Steps, grain boundaries, dirt, later reactions, the precursor's decomposition in the gas and the growth of nuclei are left out, so a ratio of first steps' rates isn't a film's selectivity. This method's transition states missed our check against measurements: r²SCAN+rVV10 put 18 of 19, mostly of small molecules on silicon and metals, lower against the gas than experiments do, and was off by 0.38 eV on average (76% of their mean size, or 3.7 decades in a rate at 250 °C), and rev-vdW-DF2 by 0.30 eV (59%). A second check judged r²SCAN+rVV10's mean errors by pass marks that we fixed beforehand. Its measurements are mostly of small molecules, and its desorptions mostly of weakly bound ones, near 200 K. The 55 free-energy barriers to desorption from metals were 22% off, mostly too high, which passes, but is no better than guessing one value for all (rev-vdW-DF2 was 30% off, mostly too low, and misses). Without Au and Ag r²SCAN+rVV10's error is 32%, which would miss. The 31 on bare oxides and graphite were 18% off, which passes (rev-vdW-DF2 was 29% off, and misses). The 20 prefactors of desorption were 1.5 decades off, mostly too high, which only just passes, but is no better than guessing one value for all. The 16 free-energy barriers to a first reaction on metals were 26% off, mostly too low, which misses (rev-vdW-DF2 was 26% off, mostly too low, and misses). The 14 free-energy barriers to a layer's decomposition on metals were 51% off, mostly too high, which misses, and is no better than guessing one value for all (rev-vdW-DF2 was 50% off, and misses). The worst was four times too high, in a perfect layer that left its fragments no free site, and 3 more layers gave no value. The 10 chances that a precursor reacts at a collision were 4.2 decades off, too high in 8, which misses, and is no better than guessing one value for all (rev-vdW-DF2 was 4.0 decades off, too high in 8, and misses). About half of those references are our estimates from the dose that saturates a face, whereas the calculation is for its best site. The 12 chances that H₂ or CH₄ reacts at a collision with a metal were 1.6 decades off, too high in 12, which passes (rev-vdW-DF2 was 1.0 decades off, too high in 10, and passes). The 43 full layers' densities were 27% off, which misses. On metals the outcome was right for 42 of 43 molecules that react on heating, and 18 of 27 that leave whole, which misses. Another 5 of its slowest cases hadn't ended. No rate was checked for a precursor of Mo, Ru or Hf, on a native oxide, or for any precursor on a layer. The SiOCH slab may not be in its lowest form. ", "definitions": "Energies are electronic ones, in eV, with no zero-point term. A binding energy, a top and a reaction energy count from the surface and the molecule apart, and are negative where they lie lower. A reaction's top is its highest saddle, or what stands in for one, and its products may lie higher still. Its barrier is that top above the whole molecule's bound state, as it's given. No barrier was searched between that state and the gas or a path's start, so the desorption barrier is taken as the binding's size. A reaction's values are those of the site where its path was followed, and its product may lie lower at another. A table of the fastest reaction's rates takes each method's own fastest at each temperature. A star marks what is bound to the surface, and ·H a molecule or ligand that has taken up a hydrogen.", "rates": {"about": "Rates are by transition-state theory, from each named method's energies on r²SCAN+rVV10's structures, with a value for each temperature. The spread is the range of the methods' logarithms. rev-vdW-DF2 and optB88-vdW are close kin, so their agreement shows little. Gases are ideal, with their translation, rigid rotation, symmetry number and spin. Calculated vibrations are r²SCAN+rVV10's harmonic ones, of the whole molecule and of the surface's light atoms that it engages. A small imaginary one counts as real, and any under 50 cm⁻¹ is raised to that. Estimated vibrations come from a rule of ours, which turns a gas's rigid motions into soft vibrations and is fitted to calculated ones, so their prefactors are only typical ones. On 919 calculated states, most of them outside that fit, it misses the free energy's thermal part by 12% on average (about 13-fold in a rate at 280 °C), and by far more with bulky ligands, so it's shifted to match a like calculated state where there is one. Every site is taken to cover 0.2 nm², to match the calculated one, to ignore its neighbours and to trap each molecule that strikes it while it's empty. Desorption follows from that by detailed balance. “At once” marks a constant over kT/h, about 10¹³ s⁻¹, where this theory fails and no spread is given. A reaction's rate is how fast an unreacted site is converted for good, if that were its only reaction. A product can fall back until its by-product leaves, or until a further step uses it up, which is assumed to take a second. Only the time that a site spends unreacted is counted, so a rate can exceed that step's. A reaction with no barrier, whose product lies below the bound molecule, is taken straight from the gas, with no wait as that molecule, so its rate is an upper limit. An H atom that splits off an arriving molecule on a metal is assumed not to return. The rate includes the wait for a molecule, so it can't exceed the collisions, and methods that all reach that limit may still differ on the barrier. Tunnelling, other conformers and a weakly bound molecule's free gliding are left out, so the spread isn't the whole error. These are single steps on an ideal face, and not rates of growth.", "celsius": [150, 250, 350], "pressures_Pa": {"precursor": 10, "co-reactant": 100}}, "surfaces": {"Rh(111)": {"is": "bare Rh(111)", "note": "In r²SCAN+rVV10 this slab is slightly lower with weak magnetic moments, which are probably an artefact of the functional.", "work_function_eV": {"r²SCAN+rVV10": 5.22}}, "SiOCH": {"is": "methylated amorphous SiO₂ (a model of SiOCH), with 2.8 Si–CH₃ and 1.4 OH per nm²", "note": "This is one patch of 1.5 nm² of one glass, whose sites differ from each other and from other patches'. It has strained small rings, and hollows about 5 Å deep. Its methyls are all on top, where a real low-k film also has them inside, and often pores.", "slab's_band_edges_from_the_vacuum_eV": {"r²SCAN+rVV10": {"highest_filled": -7.73, "lowest_empty": -1.43}, "HSE06-D3(BJ)": {"highest_filled": -8.57, "lowest_empty": -1.24}}}}, "precursor_on_the_clean_surfaces": {"Rh(111)": {"cell": "0.99 nm², 64 atoms before the gas, 3×3 k-points and 510 eV", "doubts": ["Some of these results are doubtful; see the notes after them."], "whole_molecule": {"held_by": "4 bonds between its Ru and the face's Rh and 4 bonds between its C and the face's Rh", "shortest_distances_Å": {"its Ru to the face's Rh": 2.5, "its C to the face's Rh": 2.08}, "its_most_stretched_bond": "Ru–C, by 100%", "bader_charge_of_the_bound_molecule_e": -0.05, "binding_energy_eV": {"r²SCAN+rVV10": -2.64, "rev-vdW-DF2": -2.22, "optB88-vdW": -2.27, "spread": "0.42 eV (16%)"}, "vibrations": "calculated", "desorption": {"log10_prefactor_per_second_at_250_C": 18.5, "log10_rate_constant_per_second": {"r²SCAN+rVV10": [-13.6, -7.4, -3.3], "rev-vdW-DF2": [-8.6, -3.4, 0.1], "optB88-vdW": [-9.2, -3.9, -0.3], "spread": [5.0, 4.0, 3.4]}}}, "fastest_reaction_by_r²SCAN+rVV10_at_250_C": {"equation": "Ru(EtCp)₂ → Ru(EtCp)* + EtCp*", "doubts": ["Some of these results are doubtful; see the notes after them."], "sort": "scission of its Ru–EtCp bond", "lengths_at_its_top_Å": {"Ru–C, parting": 3.38}, "bader_charge_of_the_gas's_atoms_at_its_end_e": -0.02, "barrier_eV": {"r²SCAN+rVV10": 0.13, "rev-vdW-DF2": 0.13, "optB88-vdW": 0.13, "spread": "0.00 eV (0%)"}, "reaction_energy_eV": {"r²SCAN+rVV10": -3.45, "rev-vdW-DF2": -2.96, "optB88-vdW": -3.01, "spread": "0.49 eV (14%)"}, "vibrations": "calculated", "log10_prefactor_per_second_at_250_C": 13.2, "notes_on_the_results": {"doubts": ["One of its bonds parts where no saddle was located, so its saddle is that of another stage.", "On its path the molecule comes near its periodic image, so the values include that contact.", "Its reaction energy is that of a lower form of the product, to which no way was calculated."]}}, "log10_rate_of_the_fastest_reaction_per_site_per_second": {"r²SCAN+rVV10": [4.2, 4.1, 4.1], "rev-vdW-DF2": [4.2, 4.1, 4.1], "optB88-vdW": [4.2, 4.1, 4.1], "spread": [0.0, 0.0, 0.0]}, "other_reactions": [{"equation": "Ru(EtCp)₂ → C₁₄H₁₇Ru* + H*, by C–H scission", "doubts": ["Some of these results are doubtful; see the notes after them."], "r²SCAN+rVV10": {"reaction_energy_eV": -3.07}, "notes_on_the_results": {"doubts": ["On its path the molecule comes near its periodic image, so the values include that contact.", "Its reaction energy is that of a lower form of the product, to which no way was calculated."]}}], "notes_on_the_results": {"doubts": ["The bound molecule comes within 2.7 Å of its periodic image, so its energy includes that contact.", "The bound molecule has a bond far longer than in the gas (Ru–C, by 100%), so it's only loosely called whole. Its binding, and the barriers that count from it, are those of a molecule that has already opened or partly come apart."]}}, "SiOCH": {"cell": "1.45 nm², 109 atoms before the gas, 1×1 k-points and 540 eV", "whole_molecule": {"held_by": "no bond or hydrogen bond, going by distances", "shortest_distances_Å": {"its C to the face's H": 2.1}, "bader_charge_of_the_bound_molecule_e": 0.03, "binding_energy_eV": {"r²SCAN+rVV10": -0.84, "rev-vdW-DF2": -0.77, "optB88-vdW": -1.1, "HSE06-D3(BJ)": -0.97, "ωB97M-V": -0.9, "spread": "0.33 eV (39%)"}, "vibrations": "calculated", "desorption": {"log10_prefactor_per_second_at_250_C": 17.3, "log10_rate_constant_per_second": {"r²SCAN+rVV10": [8.6, 10.3, 11.4], "rev-vdW-DF2": [9.3, 10.9, 11.9], "optB88-vdW": [5.5, 7.8, 9.3], "HSE06-D3(BJ)": [7.0, 9.0, 10.3], "ωB97M-V": [7.8, 9.6, 10.8], "spread": [3.8, 3.1, 2.6]}}}, "fastest_reaction_by_r²SCAN+rVV10_at_250_C": {"equation": "O–H* + Ru(EtCp)₂ → O–Ru(EtCp)* + EtCpH", "doubts": ["Some of these results are doubtful; see the notes after them."], "sort": "exchange of its EtCp with the face's O–H", "lengths_at_its_top_Å": {"O–H, parting": 1.24, "H–C, forming": 1.35, "Ru–O, forming": 2.17}, "barrier_eV": {"r²SCAN+rVV10": 2.02, "rev-vdW-DF2": 1.98, "optB88-vdW": 1.91, "HSE06-D3(BJ)": 2.21, "ωB97M-V": 2.35, "spread": "0.44 eV (22%)"}, "reaction_energy_with_the_by_product_in_the_gas_eV": {"r²SCAN+rVV10": 1.98, "rev-vdW-DF2": 1.89, "optB88-vdW": 1.57, "HSE06-D3(BJ)": 1.96, "ωB97M-V": 2.02, "spread": "0.45 eV (23%)"}, "desorption_barrier_of_the_by_product_eV": {"r²SCAN+rVV10": 1.73, "rev-vdW-DF2": 1.62, "optB88-vdW": 1.71, "HSE06-D3(BJ)": 1.57, "ωB97M-V": 1.57, "spread": "0.16 eV (9%)"}, "vibrations": "calculated", "log10_prefactor_per_second_at_250_C": 12.2, "notes_on_the_results": {"doubts": ["A stretch of its way has no located saddle, and a higher one may lie there."]}}, "log10_rate_of_the_fastest_reaction_per_site_per_second": {"r²SCAN+rVV10": [-18.6, -14.5, -11.5], "rev-vdW-DF2": [-17.8, -13.6, -10.9], "optB88-vdW": [-13.9, -10.6, -8.3], "HSE06-D3(BJ)": [-18.7, -14.3, -11.4], "ωB97M-V": [-19.5, -15.1, -12.5], "spread": [5.6, 4.5, 4.2]}}}, "co_reactant_on_the_clean_surface": {"Rh(111)": {"cell": "0.99 nm², 64 atoms before the gas, 3×3 k-points and 510 eV", "doubts": ["Some of these results are doubtful; see the notes after them."], "whole_molecule": {"held_by": "2 bonds between its H and the face's Rh", "shortest_distances_Å": {"its H to the face's Rh": 1.63}, "its_most_stretched_bond": "H–H, by 31%", "bader_charge_of_the_bound_molecule_e": 0.01, "binding_energy_eV": {"r²SCAN+rVV10": -0.64, "rev-vdW-DF2": -0.45, "optB88-vdW": -0.37, "spread": "0.27 eV (42%)"}, "vibrations": "calculated", "desorption": {"log10_prefactor_per_second_at_250_C": 14.1, "log10_rate_constant_per_second": {"r²SCAN+rVV10": [7.0, 8.4, 9.3], "rev-vdW-DF2": [9.2, 10.2, 10.8], "optB88-vdW": [10.2, 11.0, 11.5], "spread": [3.2, 2.6, 2.2]}}}, "fastest_reaction_by_r²SCAN+rVV10_at_250_C": {"equation": "H₂ → H* + H*", "doubts": ["Some of these results are doubtful; see the notes after them."], "sort": "scission of its H–H bond", "bader_charge_of_the_gas's_atoms_at_its_end_e": -0.37, "reaction_energy_eV": {"r²SCAN+rVV10": -1.24, "rev-vdW-DF2": -1.01, "optB88-vdW": -0.87, "spread": "0.37 eV (30%)"}, "vibrations": "calculated", "notes_on_the_results": {"doubts": ["No barrier was found on the path to its product. By r²SCAN+rVV10 at 250 °C its H could return within a second, so its rate holds only if that H is carried off."]}}, "log10_rate_of_the_fastest_reaction_per_site_per_second": {"r²SCAN+rVV10": [6.3, 6.2, 6.2], "rev-vdW-DF2": [6.3, 6.2, 6.2], "optB88-vdW": [6.3, 6.2, 6.2], "spread": [0.0, 0.0, 0.0]}, "notes_on_the_results": {"doubts": ["The bound molecule has a bond far longer than in the gas (H–H, by 31%), so it's only loosely called whole."]}}}, "co_reactant_on_what_the_precursor_leaves_at_250_C": {"SiOCH": {"the_fragment": "It's the product of O–H* + Ru(EtCp)₂ → O–Ru(EtCp)* + EtCpH. The fragment is taken as given. By r²SCAN+rVV10 at 250 °C and 10 Pa it forms at 10^-14.5 s⁻¹ for each site. That first reaction has doubts of its own. An atom that is called the face's may be the fragment's.", "cell": "1.45 nm², 125 atoms before the gas, 1×1 k-points and 540 eV", "whole_molecule": {"held_by": "2 bonds between its H and the face's Ru", "shortest_distances_Å": {"its H to the face's Ru": 1.72}, "its_most_stretched_bond": "H–H, by 15%", "bader_charge_of_the_bound_molecule_e": -0.03, "binding_energy_eV": {"r²SCAN+rVV10": -0.53, "rev-vdW-DF2": -0.43, "optB88-vdW": -0.41, "HSE06-D3(BJ)": -0.53, "ωB97M-V": -0.49, "spread": "0.12 eV (23%)"}, "vibrations": "calculated", "desorption": {"log10_prefactor_per_second_at_250_C": 15.3, "log10_rate_constant_per_second": {"r²SCAN+rVV10": [10.1, 11.1, 11.8], "rev-vdW-DF2": [11.3, 12.1, 12.6], "optB88-vdW": [11.5, 12.2, 12.7], "HSE06-D3(BJ)": [10.1, 11.1, 11.8], "ωB97M-V": [10.6, 11.5, 12.1], "spread": [1.4, 1.1, 0.9]}}}, "fastest_reaction_by_r²SCAN+rVV10_at_250_C": {"equation": "Ru(EtCp)* + H₂ → RuH* + EtCpH", "doubts": ["Some of these results are doubtful; see the notes after them."], "sort": "transfer of its hydrogen to the fragment's EtCp", "lengths_at_its_top_Å": {"H–H, parting": 2.02, "H–C, forming": 1.5, "Ru–H, forming": 1.54}, "reaction_energy_with_the_by_product_in_the_gas_eV": {"r²SCAN+rVV10": 3.14, "rev-vdW-DF2": 3.48, "optB88-vdW": 3.49, "HSE06-D3(BJ)": 3.05, "ωB97M-V": 3.08, "spread": "0.44 eV (14%)"}, "the_same_with_the_product_settled_to_a_lower_form_which_the_rates_do_not_use_eV": {"r²SCAN+rVV10": 3.03, "rev-vdW-DF2": 3.35, "optB88-vdW": 3.36, "HSE06-D3(BJ)": 2.93, "ωB97M-V": 2.91, "spread": "0.45 eV (15%)"}, "desorption_barrier_of_the_by_product_eV": {"r²SCAN+rVV10": 3.23, "rev-vdW-DF2": 3.51, "optB88-vdW": 3.51, "HSE06-D3(BJ)": 3.06, "ωB97M-V": 2.91, "spread": "0.60 eV (19%)"}, "vibrations": "calculated", "log10_prefactor_per_second_at_250_C": 13.3, "notes_on_the_results": {"doubts": ["By r²SCAN+rVV10 at 250 °C its product mostly falls back, so its rate rests on the assumed further step, and would be higher if that is quicker.", "Another proposed path, which might be lower, came to nothing in DFT.", "The total spin changes on its way, and that crossing wasn't calculated."]}}, "other_reactions": [{"equation": "Ru(EtCp)* + H₂ → RuH(EtCp)* + H*, with that H on an atom that held the fragment", "doubts": ["Some of these results are doubtful; see the notes after them."], "r²SCAN+rVV10": {"reaction_energy_eV": 0.22}, "notes_on_the_results": {"doubts": ["At 250 °C its product mostly falls back.", "Its reaction energy is that of a lower form of the product, to which no way was calculated."]}}]}}, "comparison": {"about": "These are calculated steps on ideal slabs, and no forecast of whether or where a film grows, even where the methods agree. A rule that we built on such steps called 22 of 50 published cases of selective deposition rightly (44%), where always saying “no selectivity” gets 25. What follows comes from the same states as the rates above. The precursor's uptake is how often an empty site gains it for at least a second. Where the bound molecule stays that long, every collision is assumed to count, less any that a calculated saddle before that state turns back. Otherwise it's the collisions times the chance of its likeliest reaction that leaves its central atom there. It has a range where a product can fall back or carry that atom off, or where the whole molecule, if it ignored its neighbours, would fill most sites but leaves within a second, as the further step that uses that state up takes a second or no time. Where r²SCAN+rVV10 has a by-product leave within that second, its calculated exit is the further step, and gives no range.", "log10_of_the_precursor's_uptake_on_Rh(111)_over_that_on_SiOCH": {"r²SCAN+rVV10": ["18.8 to 22.8", 18.6, 15.6], "rev-vdW-DF2": ["19.1 to 22.0", 17.8, 15.0], "optB88-vdW": ["14.4 to 18.1", 14.7, 12.4], "spread": [4.7, 3.9, 3.2]}, "at_250_C": "By r²SCAN+rVV10, on Rh(111) the precursor binds by 2.6 eV and stays, and is assumed to be taken up at every collision, which is an upper limit, as any barrier on its way in is left out. On Rh(111) its bound state already has a bond far longer than in the gas, and so is partly reacted. On SiOCH the precursor is taken up by reacting (O–H* + Ru(EtCp)₂ → O–Ru(EtCp)* + EtCpH), at under 10^-10 s⁻¹. On SiOCH part of that reaction's way has no calculated top, so the rate may be too high. Its calculated uptake is at least tenfold faster on Rh(111) by all 3 methods."}, "run_times": {"about": "Measured hours of all the calculations that this pair draws on, most of which other records share. A card is a GPU.", "programs": ["dft", "dft", "PET-MAD-S 1.6.0", "dft-python", "simple-dftd3 1.7"], "r²SCAN+rVV10": {"core_hours": 1798.78, "card_hours": 0.04}, "rev-vdW-DF2": {"core_hours": 27.6}, "optB88-vdW": {"core_hours": 38.97}, "HSE06-D3(BJ)": {"core_hours": 10.07, "card_hours": 0.12}, "ωB97M-V": {"core_hours": 32.08, "card_hours": 0.28}, "searches, and other runs": {"core_hours": 207.79, "card_hours": 0.1}}}